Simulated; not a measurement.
{"material": "amorphous Ta₀.₇La₀.₃O₂.₂ on 4H-SiC", "family": "amorphous insulators on GaN and silicon carbide", "design": {"channel": "4H-SiC", "host": "Ta", "guest": "La", "share": 0.3, "nitrogen": 0}, "what": "one periodic stack of amorphous Ta₀.₇La₀.₃O₂.₂ and 4H-SiC(0001), with two interfaces", "formula": "La9Ta21C120H24O78Si120", "method": "Quenched from the melt with the learned potential PET-MAD, and partly relaxed in r²SCAN with the channel's inner planes held. The barriers use this stack's line-up, HSE06 edges for the channel, and dielectric-dependent PBE0 edges for the vibrating glass. The channel is two mirrored halves, whose backs are capped with hydrogen and face each other across a gap.", "check_against_measurements": {"summary": "Barriers for holes were compared with 18 photoemission values from three groups, mostly of simple oxides on GaN. A change of insulator within one group's values was 0.63 eV off, against 1.03 eV for predicting no change, but among the metal oxides alone it was hardly better than predicting no change. Barriers for electrons failed the same check (1.6 eV off, no better than no change), and oxynitrides, the interface's own dipole and the other properties are unchecked.", "properties": {"barrier for holes": {"bar": "missed, with an error in a change of 0.63 eV, where 0.5 was allowed and predicting no change gives 1.03", "least_change_taken_as_resolved": "0.65 eV"}}, "failed": {"barrier for electrons": "an error in a change of 1.63 eV, against a bar of 0.50 and 1.60 for predicting no change"}}, "caveats": ["The hybrid's gaps of these glasses can miss those of real films by about 2 eV either way. Silica's is 9.9 eV against a measured 8.9 (Afanas'ev and Stesmans, 2000), and MgO's barriers on GaN are 2.3 eV for holes and 0.1 for electrons, against a measured 1.2 and 2.8 (Supardan and colleagues, 2019)."], "caution": "Some of these results are doubtful; see the notes after them.", "quench_ps": 13.8, "barriers_ev": {"electrons": 0.19, "holes": 2.395}, "r2scan_gap_at_one_k_point_ev": 1.956, "largest_force_left_ev_angstrom": 0.09, "structure_from_learned_potential": {"lattice_angstrom": [[9.228, 5.328, 0.0], [-9.228, 5.328, 0.0], [0.0, 0.0, 46.532]], "sites_fractional": [["Si", 0.0004, 0.5033, 0.5876], ["Si", 0.1681, 0.8363, 0.5916], ["Si", 0.0012, 0.0067, 0.5891], ["Si", 0.1693, 0.3371, 0.5882], ["Si", 0.3352, 0.6696, 0.588], ["Si", 0.3359, 0.1726, 0.5899], ["Si", 0.5013, 0.505, 0.5884], ["Si", 0.6651, 0.8353, 0.588], ["Si", 0.5018, 0.0036, 0.5891], ["Si", 0.6699, 0.3367, 0.5878], ["Si", 0.8324, 0.6685, 0.5884], ["Si", 0.8353, 0.1709, 0.5887], ["C", 0.1678, 0.6708, 0.5759], ["C", 0.3332, 0.0036, 0.5766], ["C", 0.1689, 0.1698, 0.5754], ["C", 0.3345, 0.5025, 0.5747], ["C", 0.5001, 0.8365, 0.5747], ["C", 0.5021, 0.3373, 0.5758], ["C", 0.6665, 0.6693, 0.5748], ["C", 0.8334, 0.003, 0.5757], ["C", 0.6689, 0.1693, 0.5751], ["C", 0.8345, 0.503, 0.5744], ["C", 0.0021, 0.8382, 0.5766], ["C", 0.002, 0.3363, 0.575], ["Si", 0.1669, 0.6679, 0.5351], ["Si", 0.3327, 0.0004, 0.5356], ["Si", 0.1671, 0.1668, 0.5349], ["Si", 0.3334, 0.5003, 0.5345], ["Si", 0.4999, 0.8339, 0.5346], ["Si", 0.5001, 0.3338, 0.535], ["Si", 0.6664, 0.6669, 0.5346], ["Si", 0.8332, 0.0004, 0.5349], ["Si", 0.6671, 0.1669, 0.5348], ["Si", 0.8335, 0.5005, 0.5344], ["Si", 0.0009, 0.8345, 0.5355], ["Si", 0.0003, 0.3337, 0.5346], ["C", 0.1667, 0.5, 0.5214], ["C", 0.3333, 0.8333, 0.5214], ["C", 0.1667, 1.0, 0.5214], ["C", 0.3333, 0.3333, 0.5214], ["C", 0.5, 0.6667, 0.5214], ["C", 0.5, 0.1667, 0.5214], ["C", 0.6667, 0.5, 0.5214], ["C", 0.8333, 0.8333, 0.5214], ["C", 0.6667, 1.0, 0.5214], ["C", 0.8333, 0.3333, 0.5214], ["C", 0.0, 0.6667, 0.5214], ["C", 0.0, 0.1667, 0.5214], ["Si", 0.1667, 0.5, 0.4807], ["Si", 0.3333, 0.8333, 0.4807], ["Si", 0.1667, 1.0, 0.4807], ["Si", 0.3333, 0.3333, 0.4807], ["Si", 0.5, 0.6667, 0.4807], ["Si", 0.5, 0.1667, 0.4807], ["Si", 0.6667, 0.5, 0.4807], ["Si", 0.8333, 0.8333, 0.4807], ["Si", 0.6667, 1.0, 0.4807], ["Si", 0.8333, 0.3333, 0.4807], ["Si", 0.0, 0.6667, 0.4807], ["Si", 0.0, 0.1667, 0.4807], ["C", 0.1667, 0.6667, 0.4672], ["C", 0.3333, 0.0, 0.4672], ["C", 0.1667, 0.1667, 0.4672], ["C", 0.3333, 0.5, 0.4672], ["C", 0.5, 0.8333, 0.4672], ["C", 0.5, 0.3333, 0.4672], ["C", 0.6667, 0.6667, 0.4672], ["C", 0.8333, 0.0, 0.4672], ["C", 0.6667, 0.1667, 0.4672], ["C", 0.8333, 0.5, 0.4672], ["C", 0.0, 0.8333, 0.4672], ["C", 0.0, 0.3333, 0.4672], ["Si", 0.1667, 0.6667, 0.4266], ["Si", 0.3333, 0.0, 0.4266], ["Si", 0.1667, 0.1667, 0.4266], ["Si", 0.3333, 0.5, 0.4266], ["Si", 0.5, 0.8333, 0.4266], ["Si", 0.5, 0.3333, 0.4266], ["Si", 0.6667, 0.6667, 0.4266], ["Si", 0.8333, 0.0, 0.4266], ["Si", 0.6667, 0.1667, 0.4266], ["Si", 0.8333, 0.5, 0.4266], ["Si", 0.0, 0.8333, 0.4266], ["Si", 0.0, 0.3333, 0.4266], ["C", 1.0, 0.5, 0.4132], ["C", 0.1667, 0.8333, 0.4132], ["C", 0.0, 0.0, 0.4132], ["C", 0.1667, 0.3333, 0.4132], ["C", 0.3333, 0.6667, 0.4132], ["C", 0.3333, 0.1667, 0.4132], ["C", 0.5, 0.5, 0.4132], ["C", 0.6667, 0.8333, 0.4132], ["C", 0.5, 1.0, 0.4132], ["C", 0.6667, 0.3333, 0.4132], ["C", 0.8333, 0.6667, 0.4132], ["C", 0.8333, 0.1667, 0.4132], ["Si", 1.0, 0.5, 0.3725], ["Si", 0.1667, 0.8333, 0.3725], ["Si", 0.0, 0.0, 0.3725], ["Si", 0.1667, 0.3333, 0.3725], ["Si", 0.3333, 0.6667, 0.3725], ["Si", 0.3333, 0.1667, 0.3725], ["Si", 0.5, 0.5, 0.3725], ["Si", 0.6667, 0.8333, 0.3725], ["Si", 0.5, 1.0, 0.3725], ["Si", 0.6667, 0.3333, 0.3725], ["Si", 0.8333, 0.6667, 0.3725], ["Si", 0.8333, 0.1667, 0.3725], ["C", 0.1667, 0.6667, 0.3589], ["C", 0.3333, 0.0, 0.3589], ["C", 0.1667, 0.1667, 0.3589], ["C", 0.3333, 0.5, 0.3589], ["C", 0.5, 0.8333, 0.3589], ["C", 0.5, 0.3333, 0.3589], ["C", 0.6667, 0.6667, 0.3589], ["C", 0.8333, 0.0, 0.3589], ["C", 0.6667, 0.1667, 0.3589], ["C", 0.8333, 0.5, 0.3589], ["C", 0.0, 0.8333, 0.3589], ["C", 0.0, 0.3333, 0.3589], ["H", 0.1667, 0.6667, 0.3359], ["H", 0.3333, 0.0, 0.3359], ["H", 0.1667, 0.1667, 0.3359], ["H", 0.3333, 0.5, 0.3359], ["H", 0.5, 0.8333, 0.3359], ["H", 0.5, 0.3333, 0.3359], ["H", 0.6667, 0.6667, 0.3359], ["H", 0.8333, 0.0, 0.3359], ["H", 0.6667, 0.1667, 0.3359], ["H", 0.8333, 0.5, 0.3359], ["H", 0.0, 0.8333, 0.3359], ["H", 0.0, 0.3333, 0.3359], ["Si", 0.0005, 0.5031, 0.0021], ["Si", 0.1681, 0.8331, 0.9972], ["Si", 0.0055, 0.0035, 0.9958], ["Si", 0.1652, 0.3338, 0.002], ["Si", 0.3363, 0.669, 0.0009], ["Si", 0.3306, 0.1712, 0.0008], ["Si", 0.5003, 0.5018, 0.0018], ["Si", 0.6663, 0.8362, 0.0003], ["Si", 0.5008, 0.0036, 0.999], ["Si", 0.6671, 0.335, 0.0007], ["Si", 0.8327, 0.6678, 0.0004], ["Si", 0.832, 0.1681, 0.9995], ["C", 0.1685, 0.6686, 0.0132], ["C", 0.3318, 0.0022, 0.0122], ["C", 0.1659, 0.1687, 0.0143], ["C", 0.3338, 0.5013, 0.0144], ["C", 0.5003, 0.8369, 0.0138], ["C", 0.5011, 0.3352, 0.0139], ["C", 0.6668, 0.6689, 0.0138], ["C", 0.8353, 0.0025, 0.0118], ["C", 0.667, 0.1687, 0.0135], ["C", 0.8332, 0.5014, 0.0142], ["C", 0.0014, 0.8336, 0.0117], ["C", 0.9984, 0.3344, 0.0137], ["Si", 0.1671, 0.6677, 0.054], ["Si", 0.3324, 1.0, 0.0534], ["Si", 0.166, 0.1662, 0.0542], ["Si", 0.3336, 0.5002, 0.0547], ["Si", 0.5002, 0.8344, 0.0541], ["Si", 0.5001, 0.3333, 0.0545], ["Si", 0.667, 0.6675, 0.0543], ["Si", 0.8342, 0.0006, 0.0531], ["Si", 0.6666, 0.1666, 0.054], ["Si", 0.8333, 0.5004, 0.0545], ["Si", 0.0008, 0.834, 0.053], ["Si", 0.9993, 0.333, 0.0544], ["C", 0.1667, 0.5, 0.0675], ["C", 0.3333, 0.8333, 0.0675], ["C", 0.1667, 1.0, 0.0675], ["C", 0.3333, 0.3333, 0.0675], ["C", 0.5, 0.6667, 0.0675], ["C", 0.5, 0.1667, 0.0675], ["C", 0.6667, 0.5, 0.0675], ["C", 0.8333, 0.8333, 0.0675], ["C", 0.6667, 1.0, 0.0675], ["C", 0.8333, 0.3333, 0.0675], ["C", 0.0, 0.6667, 0.0675], ["C", 0.0, 0.1667, 0.0675], ["Si", 0.1667, 0.5, 0.1082], ["Si", 0.3333, 0.8333, 0.1082], ["Si", 0.1667, 1.0, 0.1082], ["Si", 0.3333, 0.3333, 0.1082], ["Si", 0.5, 0.6667, 0.1082], ["Si", 0.5, 0.1667, 0.1082], ["Si", 0.6667, 0.5, 0.1082], ["Si", 0.8333, 0.8333, 0.1082], ["Si", 0.6667, 1.0, 0.1082], ["Si", 0.8333, 0.3333, 0.1082], ["Si", 0.0, 0.6667, 0.1082], ["Si", 0.0, 0.1667, 0.1082], ["C", 0.1667, 0.6667, 0.1218], ["C", 0.3333, 0.0, 0.1218], ["C", 0.1667, 0.1667, 0.1218], ["C", 0.3333, 0.5, 0.1218], ["C", 0.5, 0.8333, 0.1218], ["C", 0.5, 0.3333, 0.1218], ["C", 0.6667, 0.6667, 0.1218], ["C", 0.8333, 0.0, 0.1218], ["C", 0.6667, 0.1667, 0.1218], ["C", 0.8333, 0.5, 0.1218], ["C", 0.0, 0.8333, 0.1218], ["C", 0.0, 0.3333, 0.1218], ["Si", 0.1667, 0.6667, 0.1623], ["Si", 0.3333, 0.0, 0.1623], ["Si", 0.1667, 0.1667, 0.1623], ["Si", 0.3333, 0.5, 0.1623], ["Si", 0.5, 0.8333, 0.1623], ["Si", 0.5, 0.3333, 0.1623], ["Si", 0.6667, 0.6667, 0.1623], ["Si", 0.8333, 0.0, 0.1623], ["Si", 0.6667, 0.1667, 0.1623], ["Si", 0.8333, 0.5, 0.1623], ["Si", 0.0, 0.8333, 0.1623], ["Si", 0.0, 0.3333, 0.1623], ["C", 1.0, 0.5, 0.1757], ["C", 0.1667, 0.8333, 0.1757], ["C", 0.0, 0.0, 0.1757], ["C", 0.1667, 0.3333, 0.1757], ["C", 0.3333, 0.6667, 0.1757], ["C", 0.3333, 0.1667, 0.1757], ["C", 0.5, 0.5, 0.1757], ["C", 0.6667, 0.8333, 0.1757], ["C", 0.5, 1.0, 0.1757], ["C", 0.6667, 0.3333, 0.1757], ["C", 0.8333, 0.6667, 0.1757], ["C", 0.8333, 0.1667, 0.1757], ["Si", 1.0, 0.5, 0.2164], ["Si", 0.1667, 0.8333, 0.2164], ["Si", 0.0, 0.0, 0.2164], ["Si", 0.1667, 0.3333, 0.2164], ["Si", 0.3333, 0.6667, 0.2164], ["Si", 0.3333, 0.1667, 0.2164], ["Si", 0.5, 0.5, 0.2164], ["Si", 0.6667, 0.8333, 0.2164], ["Si", 0.5, 1.0, 0.2164], ["Si", 0.6667, 0.3333, 0.2164], ["Si", 0.8333, 0.6667, 0.2164], ["Si", 0.8333, 0.1667, 0.2164], ["C", 0.1667, 0.6667, 0.23], ["C", 0.3333, 0.0, 0.23], ["C", 0.1667, 0.1667, 0.23], ["C", 0.3333, 0.5, 0.23], ["C", 0.5, 0.8333, 0.23], ["C", 0.5, 0.3333, 0.23], ["C", 0.6667, 0.6667, 0.23], ["C", 0.8333, 0.0, 0.23], ["C", 0.6667, 0.1667, 0.23], ["C", 0.8333, 0.5, 0.23], ["C", 0.0, 0.8333, 0.23], ["C", 0.0, 0.3333, 0.23], ["H", 0.1667, 0.6667, 0.253], ["H", 0.3333, 0.0, 0.253], ["H", 0.1667, 0.1667, 0.253], ["H", 0.3333, 0.5, 0.253], ["H", 0.5, 0.8333, 0.253], ["H", 0.5, 0.3333, 0.253], ["H", 0.6667, 0.6667, 0.253], ["H", 0.8333, 0.0, 0.253], ["H", 0.6667, 0.1667, 0.253], ["H", 0.8333, 0.5, 0.253], ["H", 0.0, 0.8333, 0.253], ["H", 0.0, 0.3333, 0.253], ["O", 0.8505, 0.4688, 0.7729], ["O", 0.995, 0.503, 0.9657], ["Ta", 0.399, 0.2921, 0.8809], ["Ta", 0.8626, 0.354, 0.9412], ["La", 0.9783, 0.0874, 0.7356], ["La", 0.1824, 0.6496, 0.925], ["O", 0.404, 0.8083, 0.7505], ["La", 0.9299, 0.8159, 0.6578], ["O", 0.8014, 0.7477, 0.8157], ["O", 0.9003, 0.7504, 0.7066], ["O", 0.048, 0.2463, 0.8215], ["Ta", 0.3563, 0.3525, 0.6528], ["O", 0.9027, 0.3368, 0.7203], ["O", 0.9654, 0.8584, 0.7551], ["O", 0.9549, 0.2674, 0.7697], ["O", 0.8518, 0.1859, 0.6241], ["O", 0.0798, 0.6501, 0.7363], ["O", 0.1692, 0.5561, 0.7761], ["O", 0.7008, 0.4746, 0.8326], ["O", 0.0302, 0.0173, 0.9626], ["Ta", 0.4977, 0.5538, 0.7729], ["O", 0.4965, 0.4977, 0.9656], ["O", 0.4971, 0.2336, 0.7903], ["O", 0.1672, 0.824, 0.6855], ["O", 0.6435, 0.6537, 0.9196], ["O", 0.714, 0.0389, 0.7334], ["O", 0.2413, 0.9174, 0.7547], ["O", 0.0719, 0.7606, 0.7984], ["O", 0.2152, 0.8371, 0.8963], ["O", 0.3454, 0.195, 0.6255], ["La", 0.1757, 0.6257, 0.6617], ["O", 0.3414, 0.667, 0.6229], ["O", 0.479, 0.3372, 0.6783], ["La", 0.3553, 0.0214, 0.9325], ["O", 0.8083, 0.6424, 0.9653], ["O", 0.9921, 0.4989, 0.6229], ["La", 0.2687, 0.9316, 0.8528], ["O", 0.8538, 0.7245, 0.8738], ["O", 0.4904, 0.5078, 0.6239], ["O", 0.6524, 0.8263, 0.623], ["O", 0.229, 0.228, 0.9057], ["O", 0.3441, 0.5114, 0.9228], ["O", 0.9985, 0.3907, 0.9148], ["Ta", 0.8307, 0.3686, 0.6503], ["O", 0.3339, 0.1958, 0.9654], ["Ta", 0.0, 0.1795, 0.6524], ["O", 0.4417, 0.8103, 0.671], ["O", 0.6444, 0.3255, 0.731], ["O", 0.5056, 0.0134, 0.9645], ["O", 0.8246, 0.6638, 0.6227], ["O", 0.1687, 0.8327, 0.6269], ["O", 0.5394, 0.48, 0.8718], ["O", 0.3114, 0.2356, 0.8442], ["O", 0.9963, 0.3496, 0.6662], ["O", 0.7876, 0.4566, 0.917], ["Ta", 0.0896, 0.8345, 0.7225], ["O", 0.1718, 0.3412, 0.9666], ["O", 0.1142, 0.0182, 0.8179], ["Ta", 0.7021, 0.6428, 0.8518], ["O", 0.8779, 0.9991, 0.7837], ["O", 0.4506, 0.8035, 0.9157], ["Ta", 0.3024, 0.3328, 0.9406], ["O", 0.6362, 0.0073, 0.7911], ["Ta", 0.8515, 0.1467, 0.8057], ["Ta", 0.5917, 0.8737, 0.7587], ["O", 0.4856, 0.9418, 0.8556], ["La", 0.6612, 0.5496, 0.7102], ["Ta", 0.6823, 0.3757, 0.7994], ["O", 0.4826, 0.0648, 0.7121], ["O", 0.6201, 0.7248, 0.7428], ["Ta", 0.2074, 0.2351, 0.8096], ["O", 0.173, 0.3308, 0.6233], ["O", 0.4264, 0.4414, 0.7399], ["Ta", 0.5065, 0.7019, 0.9377], ["O", 0.5855, 0.7384, 0.85], ["O", 0.1788, 0.2235, 0.6712], ["O", 0.6579, 0.6982, 0.6739], ["O", 0.9977, 0.0265, 0.6246], ["O", 0.5065, 0.0101, 0.6235], ["O", 0.8608, 0.5212, 0.6721], ["O", 0.6775, 0.3485, 0.965], ["Ta", 0.9884, 0.4509, 0.754], ["O", 0.3456, 0.6652, 0.9658], ["Ta", 0.5146, 0.7076, 0.6523], ["Ta", 0.966, 0.8679, 0.7955], ["O", 0.4291, 0.1372, 0.883], ["Ta", 0.2314, 0.7602, 0.778], ["Ta", 0.6836, 0.1902, 0.7146], ["O", 0.3536, 0.5226, 0.668], ["Ta", 0.5638, 0.8772, 0.8294], ["O", 0.185, 0.1829, 0.7706], ["O", 0.1834, 0.822, 0.9622], ["O", 0.6502, 0.5254, 0.7777], ["O", 0.9008, 0.0408, 0.6796], ["O", 0.6911, 0.2041, 0.6741], ["O", 0.7756, 0.2719, 0.8123], ["La", 0.4003, 0.027, 0.6621], ["O", 0.7645, 0.0202, 0.8372], ["O", 0.6859, 0.3396, 0.6228], ["O", 0.1555, 0.0365, 0.7156], ["O", 0.8328, 0.1936, 0.9641], ["La", 0.3781, 0.1788, 0.7432], ["O", 0.488, 0.3493, 0.9223], ["O", 0.3591, 0.4304, 0.8005], ["Ta", 0.6738, 0.5137, 0.9378], ["O", 0.5342, 0.7361, 0.7929], ["O", 0.353, 0.8271, 0.8097], ["O", 0.6468, 0.8233, 0.9653]]}, "structure_after_r2scan": {"lattice_angstrom": [[9.228, 5.328, 0.0], [-9.228, 5.328, 0.0], [0.0, 0.0, 46.532]], "sites_fractional": [["Si", 0.999, 0.5002, 0.5881], ["Si", 0.1678, 0.8349, 0.5916], ["Si", 0.0002, 0.003, 0.5885], ["Si", 0.1684, 0.3338, 0.5883], ["Si", 0.3349, 0.6663, 0.588], ["Si", 0.335, 0.1687, 0.5891], ["Si", 0.5006, 0.5015, 0.5882], ["Si", 0.6649, 0.8322, 0.588], ["Si", 0.5015, 0.0003, 0.5887], ["Si", 0.6687, 0.3332, 0.5876], ["Si", 0.8312, 0.6647, 0.5884], ["Si", 0.8344, 0.1675, 0.5884], ["C", 0.1671, 0.668, 0.5765], ["C", 0.3333, 0.001, 0.5764], ["C", 0.168, 0.1671, 0.5753], ["C", 0.3337, 0.4995, 0.5748], ["C", 0.4999, 0.8335, 0.5748], ["C", 0.5015, 0.3345, 0.5757], ["C", 0.666, 0.6666, 0.5749], ["C", 0.8326, 0.0001, 0.5756], ["C", 0.6682, 0.1666, 0.575], ["C", 0.8339, 0.5002, 0.5746], ["C", 0.0009, 0.835, 0.5766], ["C", 0.0014, 0.3342, 0.5753], ["Si", 0.1667, 0.6672, 0.5353], ["Si", 0.3327, 0.9998, 0.5354], ["Si", 0.1669, 0.1663, 0.5348], ["Si", 0.3332, 0.4997, 0.5346], ["Si", 0.4998, 0.8332, 0.5347], ["Si", 0.5002, 0.3335, 0.5349], ["Si", 0.6662, 0.6663, 0.5346], ["Si", 0.8329, 0.9998, 0.5348], ["Si", 0.667, 0.1664, 0.5347], ["Si", 0.8335, 0.4999, 0.5345], ["Si", 0.0006, 0.8339, 0.5355], ["Si", 0.0003, 0.3336, 0.5348], ["C", 0.1667, 0.5, 0.5214], ["C", 0.3333, 0.8333, 0.5214], ["C", 0.1667, 1.0, 0.5214], ["C", 0.3333, 0.3333, 0.5214], ["C", 0.5, 0.6667, 0.5214], ["C", 0.5, 0.1667, 0.5214], ["C", 0.6667, 0.5, 0.5214], ["C", 0.8333, 0.8333, 0.5214], ["C", 0.6667, 1.0, 0.5214], ["C", 0.8333, 0.3333, 0.5214], ["C", 0.0, 0.6667, 0.5214], ["C", 0.0, 0.1667, 0.5214], ["Si", 0.1667, 0.5, 0.4807], ["Si", 0.3333, 0.8333, 0.4807], ["Si", 0.1667, 1.0, 0.4807], ["Si", 0.3333, 0.3333, 0.4807], ["Si", 0.5, 0.6667, 0.4807], ["Si", 0.5, 0.1667, 0.4807], ["Si", 0.6667, 0.5, 0.4807], ["Si", 0.8333, 0.8333, 0.4807], ["Si", 0.6667, 1.0, 0.4807], ["Si", 0.8333, 0.3333, 0.4807], ["Si", 0.0, 0.6667, 0.4807], ["Si", 0.0, 0.1667, 0.4807], ["C", 0.1667, 0.6667, 0.4672], ["C", 0.3333, 0.0, 0.4672], ["C", 0.1667, 0.1667, 0.4672], ["C", 0.3333, 0.5, 0.4672], ["C", 0.5, 0.8333, 0.4672], ["C", 0.5, 0.3333, 0.4672], ["C", 0.6667, 0.6667, 0.4672], ["C", 0.8333, 0.0, 0.4672], ["C", 0.6667, 0.1667, 0.4672], ["C", 0.8333, 0.5, 0.4672], ["C", 0.0, 0.8333, 0.4672], ["C", 0.0, 0.3333, 0.4672], ["Si", 0.1667, 0.6667, 0.4266], ["Si", 0.3333, 0.0, 0.4266], ["Si", 0.1667, 0.1667, 0.4266], ["Si", 0.3333, 0.5, 0.4266], ["Si", 0.5, 0.8333, 0.4266], ["Si", 0.5, 0.3333, 0.4266], ["Si", 0.6667, 0.6667, 0.4266], ["Si", 0.8333, 0.0, 0.4266], ["Si", 0.6667, 0.1667, 0.4266], ["Si", 0.8333, 0.5, 0.4266], ["Si", 0.0, 0.8333, 0.4266], ["Si", 0.0, 0.3333, 0.4266], ["C", 1.0, 0.5, 0.4132], ["C", 0.1667, 0.8333, 0.4132], ["C", 0.0, 0.0, 0.4132], ["C", 0.1667, 0.3333, 0.4132], ["C", 0.3333, 0.6667, 0.4132], ["C", 0.3333, 0.1667, 0.4132], ["C", 0.5, 0.5, 0.4132], ["C", 0.6667, 0.8333, 0.4132], ["C", 0.5, 1.0, 0.4132], ["C", 0.6667, 0.3333, 0.4132], ["C", 0.8333, 0.6667, 0.4132], ["C", 0.8333, 0.1667, 0.4132], ["Si", 1.0, 0.5, 0.3725], ["Si", 0.1667, 0.8333, 0.3725], ["Si", 0.0, 0.0, 0.3725], ["Si", 0.1667, 0.3333, 0.3725], ["Si", 0.3333, 0.6667, 0.3725], ["Si", 0.3333, 0.1667, 0.3725], ["Si", 0.5, 0.5, 0.3725], ["Si", 0.6667, 0.8333, 0.3725], ["Si", 0.5, 1.0, 0.3725], ["Si", 0.6667, 0.3333, 0.3725], ["Si", 0.8333, 0.6667, 0.3725], ["Si", 0.8333, 0.1667, 0.3725], ["C", 0.1667, 0.6667, 0.3589], ["C", 0.3333, 0.0, 0.3589], ["C", 0.1667, 0.1667, 0.3589], ["C", 0.3333, 0.5, 0.3589], ["C", 0.5, 0.8333, 0.3589], ["C", 0.5, 0.3333, 0.3589], ["C", 0.6667, 0.6667, 0.3589], ["C", 0.8333, 0.0, 0.3589], ["C", 0.6667, 0.1667, 0.3589], ["C", 0.8333, 0.5, 0.3589], ["C", 0.0, 0.8333, 0.3589], ["C", 0.0, 0.3333, 0.3589], ["H", 0.1667, 0.6667, 0.3359], ["H", 0.3333, 0.0, 0.3359], ["H", 0.1667, 0.1667, 0.3359], ["H", 0.3333, 0.5, 0.3359], ["H", 0.5, 0.8333, 0.3359], ["H", 0.5, 0.3333, 0.3359], ["H", 0.6667, 0.6667, 0.3359], ["H", 0.8333, 0.0, 0.3359], ["H", 0.6667, 0.1667, 0.3359], ["H", 0.8333, 0.5, 0.3359], ["H", 0.0, 0.8333, 0.3359], ["H", 0.0, 0.3333, 0.3359], ["Si", 0.9985, 0.4999, 0.0022], ["Si", 0.1655, 0.8291, 0.9978], ["Si", 0.0045, 0.0011, 0.9963], ["Si", 0.1645, 0.3315, 0.0023], ["Si", 0.3349, 0.6662, 0.0011], ["Si", 0.3296, 0.169, 0.0012], ["Si", 0.4989, 0.4993, 0.0019], ["Si", 0.6647, 0.8339, 0.0003], ["Si", 0.4995, 0.0019, 0.9992], ["Si", 0.6661, 0.3329, 0.001], ["Si", 0.831, 0.6657, 0.0004], ["Si", 0.8307, 0.1654, 0.9999], ["C", 0.1669, 0.6652, 0.0133], ["C", 0.3302, 0.9998, 0.0124], ["C", 0.1648, 0.1666, 0.0146], ["C", 0.333, 0.4994, 0.0144], ["C", 0.499, 0.8349, 0.0137], ["C", 0.5003, 0.3334, 0.014], ["C", 0.6654, 0.6671, 0.0138], ["C", 0.834, 0.9999, 0.0118], ["C", 0.6659, 0.1668, 0.0136], ["C", 0.8324, 0.5, 0.0142], ["C", 0.9996, 0.8312, 0.0119], ["C", 0.9977, 0.3324, 0.0138], ["Si", 0.1667, 0.6668, 0.0541], ["Si", 0.3321, 0.9996, 0.0535], ["Si", 0.1658, 0.1659, 0.0543], ["Si", 0.3335, 0.4999, 0.0547], ["Si", 0.4999, 0.834, 0.054], ["Si", 0.5, 0.3331, 0.0545], ["Si", 0.6666, 0.667, 0.0543], ["Si", 0.8337, 1.0, 0.0532], ["Si", 0.6663, 0.1663, 0.0541], ["Si", 0.8332, 0.5001, 0.0545], ["Si", 0.0003, 0.8332, 0.053], ["Si", 0.9992, 0.3326, 0.0544], ["C", 0.1667, 0.5, 0.0675], ["C", 0.3333, 0.8333, 0.0675], ["C", 0.1667, 1.0, 0.0675], ["C", 0.3333, 0.3333, 0.0675], ["C", 0.5, 0.6667, 0.0675], ["C", 0.5, 0.1667, 0.0675], ["C", 0.6667, 0.5, 0.0675], ["C", 0.8333, 0.8333, 0.0675], ["C", 0.6667, 1.0, 0.0675], ["C", 0.8333, 0.3333, 0.0675], ["C", 0.0, 0.6667, 0.0675], ["C", 0.0, 0.1667, 0.0675], ["Si", 0.1667, 0.5, 0.1082], ["Si", 0.3333, 0.8333, 0.1082], ["Si", 0.1667, 1.0, 0.1082], ["Si", 0.3333, 0.3333, 0.1082], ["Si", 0.5, 0.6667, 0.1082], ["Si", 0.5, 0.1667, 0.1082], ["Si", 0.6667, 0.5, 0.1082], ["Si", 0.8333, 0.8333, 0.1082], ["Si", 0.6667, 1.0, 0.1082], ["Si", 0.8333, 0.3333, 0.1082], ["Si", 0.0, 0.6667, 0.1082], ["Si", 0.0, 0.1667, 0.1082], ["C", 0.1667, 0.6667, 0.1218], ["C", 0.3333, 0.0, 0.1218], ["C", 0.1667, 0.1667, 0.1218], ["C", 0.3333, 0.5, 0.1218], ["C", 0.5, 0.8333, 0.1218], ["C", 0.5, 0.3333, 0.1218], ["C", 0.6667, 0.6667, 0.1218], ["C", 0.8333, 0.0, 0.1218], ["C", 0.6667, 0.1667, 0.1218], ["C", 0.8333, 0.5, 0.1218], ["C", 0.0, 0.8333, 0.1218], ["C", 0.0, 0.3333, 0.1218], ["Si", 0.1667, 0.6667, 0.1623], ["Si", 0.3333, 0.0, 0.1623], ["Si", 0.1667, 0.1667, 0.1623], ["Si", 0.3333, 0.5, 0.1623], ["Si", 0.5, 0.8333, 0.1623], ["Si", 0.5, 0.3333, 0.1623], ["Si", 0.6667, 0.6667, 0.1623], ["Si", 0.8333, 0.0, 0.1623], ["Si", 0.6667, 0.1667, 0.1623], ["Si", 0.8333, 0.5, 0.1623], ["Si", 0.0, 0.8333, 0.1623], ["Si", 0.0, 0.3333, 0.1623], ["C", 1.0, 0.5, 0.1757], ["C", 0.1667, 0.8333, 0.1757], ["C", 0.0, 0.0, 0.1757], ["C", 0.1667, 0.3333, 0.1757], ["C", 0.3333, 0.6667, 0.1757], ["C", 0.3333, 0.1667, 0.1757], ["C", 0.5, 0.5, 0.1757], ["C", 0.6667, 0.8333, 0.1757], ["C", 0.5, 1.0, 0.1757], ["C", 0.6667, 0.3333, 0.1757], ["C", 0.8333, 0.6667, 0.1757], ["C", 0.8333, 0.1667, 0.1757], ["Si", 1.0, 0.5, 0.2164], ["Si", 0.1667, 0.8333, 0.2164], ["Si", 0.0, 0.0, 0.2164], ["Si", 0.1667, 0.3333, 0.2164], ["Si", 0.3333, 0.6667, 0.2164], ["Si", 0.3333, 0.1667, 0.2164], ["Si", 0.5, 0.5, 0.2164], ["Si", 0.6667, 0.8333, 0.2164], ["Si", 0.5, 1.0, 0.2164], ["Si", 0.6667, 0.3333, 0.2164], ["Si", 0.8333, 0.6667, 0.2164], ["Si", 0.8333, 0.1667, 0.2164], ["C", 0.1667, 0.6667, 0.23], ["C", 0.3333, 0.0, 0.23], ["C", 0.1667, 0.1667, 0.23], ["C", 0.3333, 0.5, 0.23], ["C", 0.5, 0.8333, 0.23], ["C", 0.5, 0.3333, 0.23], ["C", 0.6667, 0.6667, 0.23], ["C", 0.8333, 0.0, 0.23], ["C", 0.6667, 0.1667, 0.23], ["C", 0.8333, 0.5, 0.23], ["C", 0.0, 0.8333, 0.23], ["C", 0.0, 0.3333, 0.23], ["H", 0.1667, 0.6667, 0.253], ["H", 0.3333, 0.0, 0.253], ["H", 0.1667, 0.1667, 0.253], ["H", 0.3333, 0.5, 0.253], ["H", 0.5, 0.8333, 0.253], ["H", 0.5, 0.3333, 0.253], ["H", 0.6667, 0.6667, 0.253], ["H", 0.8333, 0.0, 0.253], ["H", 0.6667, 0.1667, 0.253], ["H", 0.8333, 0.5, 0.253], ["H", 0.0, 0.8333, 0.253], ["H", 0.0, 0.3333, 0.253], ["O", 0.8453, 0.4271, 0.7736], ["O", 0.9898, 0.4958, 0.9656], ["Ta", 0.3945, 0.2687, 0.8818], ["Ta", 0.8572, 0.3455, 0.9413], ["La", 0.976, 0.057, 0.7346], ["La", 0.1769, 0.6355, 0.9254], ["O", 0.3972, 0.7684, 0.7487], ["La", 0.9309, 0.8081, 0.6568], ["O", 0.802, 0.7119, 0.8149], ["O", 0.8999, 0.7332, 0.7052], ["O", 0.047, 0.2077, 0.8218], ["Ta", 0.3547, 0.3395, 0.6521], ["O", 0.8993, 0.2938, 0.7205], ["O", 0.964, 0.8246, 0.7543], ["O", 0.9515, 0.2339, 0.7702], ["O", 0.8494, 0.1789, 0.6241], ["O", 0.0662, 0.6157, 0.736], ["O", 0.166, 0.5207, 0.7744], ["O", 0.6977, 0.4356, 0.8335], ["O", 0.0303, 0.0129, 0.963], ["Ta", 0.4952, 0.5162, 0.7727], ["O", 0.4945, 0.4935, 0.9655], ["O", 0.4914, 0.1938, 0.7915], ["O", 0.1653, 0.7926, 0.685], ["O", 0.638, 0.6461, 0.9191], ["O", 0.7071, 0.002, 0.7322], ["O", 0.2379, 0.8833, 0.7539], ["O", 0.0671, 0.7214, 0.7973], ["O", 0.2074, 0.8229, 0.8962], ["O", 0.3425, 0.1866, 0.6249], ["La", 0.1784, 0.6006, 0.6613], ["O", 0.3427, 0.6601, 0.6231], ["O", 0.4747, 0.3185, 0.6776], ["La", 0.3417, 0.0077, 0.934], ["O", 0.8049, 0.6402, 0.9654], ["O", 0.9881, 0.4925, 0.6238], ["La", 0.2752, 0.9173, 0.8532], ["O", 0.8393, 0.6895, 0.8745], ["O", 0.49, 0.5015, 0.624], ["O", 0.6552, 0.8212, 0.6233], ["O", 0.2274, 0.2138, 0.9064], ["O", 0.3395, 0.5054, 0.9228], ["O", 0.9967, 0.3845, 0.9154], ["Ta", 0.8234, 0.3513, 0.6499], ["O", 0.3333, 0.1926, 0.9658], ["Ta", 0.9987, 0.1694, 0.6518], ["O", 0.4466, 0.7977, 0.6711], ["O", 0.6447, 0.2924, 0.7304], ["O", 0.5021, 0.0119, 0.9647], ["O", 0.8228, 0.6555, 0.6227], ["O", 0.1687, 0.8372, 0.627], ["O", 0.5284, 0.4532, 0.8702], ["O", 0.302, 0.1938, 0.8455], ["O", 0.9934, 0.3381, 0.6666], ["O", 0.7859, 0.4525, 0.9172], ["Ta", 0.0864, 0.8037, 0.7214], ["O", 0.1714, 0.3365, 0.9668], ["O", 0.1172, 0.9807, 0.817], ["Ta", 0.6969, 0.609, 0.8504], ["O", 0.8799, 0.9648, 0.7835], ["O", 0.4472, 0.7994, 0.9163], ["Ta", 0.3007, 0.3277, 0.9407], ["O", 0.6374, 0.9705, 0.7894], ["Ta", 0.8505, 0.1107, 0.805], ["Ta", 0.5855, 0.8349, 0.7568], ["O", 0.4852, 0.9122, 0.8539], ["La", 0.6608, 0.522, 0.7077], ["Ta", 0.6777, 0.3365, 0.8002], ["O", 0.4773, 0.0343, 0.7111], ["O", 0.6172, 0.6866, 0.7423], ["Ta", 0.2064, 0.1975, 0.8097], ["O", 0.171, 0.3254, 0.6237], ["O", 0.4242, 0.4033, 0.7398], ["Ta", 0.5046, 0.6974, 0.9377], ["O", 0.578, 0.7027, 0.8481], ["O", 0.1773, 0.2122, 0.671], ["O", 0.6594, 0.6841, 0.6738], ["O", 0.9966, 0.0198, 0.6243], ["O", 0.5069, 0.0029, 0.6232], ["O", 0.8366, 0.4894, 0.6743], ["O", 0.6773, 0.346, 0.9652], ["Ta", 0.9832, 0.4156, 0.7531], ["O", 0.3429, 0.6598, 0.9658], ["Ta", 0.5184, 0.6961, 0.6518], ["Ta", 0.9662, 0.833, 0.7944], ["O", 0.4336, 0.1203, 0.8854], ["Ta", 0.2274, 0.725, 0.7767], ["Ta", 0.6793, 0.1559, 0.713], ["O", 0.3551, 0.5106, 0.6684], ["Ta", 0.5614, 0.8442, 0.8277], ["O", 0.1821, 0.1471, 0.7705], ["O", 0.178, 0.8129, 0.9629], ["O", 0.6465, 0.4872, 0.7786], ["O", 0.9031, 0.0302, 0.6796], ["O", 0.6891, 0.1799, 0.6729], ["O", 0.7686, 0.2302, 0.813], ["La", 0.3906, 0.0054, 0.6607], ["O", 0.7619, 0.9832, 0.8364], ["O", 0.6819, 0.3318, 0.6228], ["O", 0.1559, 0.0087, 0.715], ["O", 0.8319, 0.1885, 0.9645], ["La", 0.379, 0.1464, 0.743], ["O", 0.4858, 0.343, 0.9224], ["O", 0.3592, 0.3927, 0.8009], ["Ta", 0.6722, 0.5101, 0.9379], ["O", 0.5301, 0.7001, 0.7914], ["O", 0.3514, 0.7938, 0.8078], ["O", 0.6443, 0.819, 0.9653]]}, "definitions": "The barrier for holes is the channel's valence edge less the insulator's, and that for electrons is the insulator's conduction edge less the channel's. By our own rule, the glass's valence edge passes over one filled level for every 20 anions, which in oxides usually puts it 0.2 to 0.7 eV under the highest, and with nitrogen can put it further. Its conduction edge passes over up to as many empty levels that are spread over fewer than ten atoms.", "notes_on_the_results": {"known_limit": "Against 12 measured cases on GaN and SiC, ten of this method's conduction edges were within about 0.8 eV, as often high as low. MgO's was about 3 eV too low, and that of an oxide of Al and Ti 1.5 eV too high. So a change in the barrier for electrons between insulators was no better than predicting none. "}, "run_times": ["r²SCAN and HSE06 on the channel's crystal (8 atoms): 8 s on 16 vCPUs (Intel Xeon).", "melt, quench and vibrations of the glass with PET-MAD, 6 runs (96 atoms): 793 to 2,011 s each on 4 vCPUs (AMD EPYC, Intel Xeon).", "r²SCAN relaxation of the glass in the DFT code, 6 runs (96 atoms): 142 to 574 s each on 16 vCPUs (AMD EPYC, Intel Xeon).", "levels of the glass in the DFT code, once with HSE06 and twice with dielectric-dependent PBE0, 6 runs (96 atoms): 222 to 411 s each on 16 vCPUs (AMD EPYC, Intel Xeon).", "melt and quench of the insulator on the channel with PET-MAD, 10 runs (276 atoms): 872 to 1,686 s each on 16 vCPUs (AMD EPYC, Intel Xeon).", "r²SCAN relaxation of the stack in the DFT code, 10 runs (372 atoms): 216 to 773 s each on 16 vCPUs (AMD EPYC, Intel Xeon)."]}